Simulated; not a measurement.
{"step": "RhH(PF3)4* → Rh(PF3)4* + H*", "covered_by": "CO*, 9 in the cell, or 5.7 a nm²", "face": "Rh(111)", "about": "Part of a network of reactions for the thermal atomic layer deposition of Rh on itself. The slab was cut from the crystal at rev-vdW-DF2's lattice (a = 3.811 Å), and is 6.6 Å thick, with its lowest 50% of atoms held. In rev-vdW-DF2's tests of this slab with Cl, CO and an adatom, a finer k-mesh than the energies' moved an energy of adsorption by up to 0.01 eV (0.6%), a wider cell (where the site was the same) by 0.04 eV (2.1%), and more held layers by 0.06 eV (3.0%), where the percentages are of those energies' mean size. The clean slab has no moment in rev-vdW-DF2, but r²SCAN+rVV10 has a magnetic state that is 3 meV an atom lower, which isn't used.", "method": "Plane-wave PAW DFT in our DFT code. rev-vdW-DF2 made the structures and vibrations, from starts that learned potentials proposed, and r²SCAN+rVV10, optB88-vdW and RPBE are single points on those structures. optB88-vdW is close kin to rev-vdW-DF2, so their agreement shows little. RPBE has no dispersion, so it binds large fragments too weakly, to the slab and to each other. A star marks what is adsorbed. Energies are electronic, with no zero-point energy unless they say so. PET-MAD ran with D3 dispersion. The slab is Rh100, with its lowest 50 atoms held, in a cell of 1.57 nm² by 25 Å, with a dipole correction. Its k-mesh is 2×2 shifted for structures and 3×3 for energies, which are extrapolated from a Gaussian smearing of 0.2 eV. Each energy had a search for lower electronic states. rev-vdW-DF2's also tested for a magnet, and the other methods have spin only where it found one. In a bond or a structure the slab's atoms are marked (s) and the layer's (l), and z is from the slab's highest atom under the layer alone. Atoms count as bonded within 1.22 times the sum of their covalent radii plus 0.1 Å, and hollows of different stacking aren't told apart. Wavenumbers are with the slab held still, so by the reduced mass the stretch of a bond to one of its atoms is too low, by up to about half where that atom is much the lighter. The layer is held still too, so the stretch of a heavy atom's bond to one of its light atoms can be several times too low. The layer's copies are spectators, and whatever the equation names is added to them. Every structure has that same count, which stay whole on the slab but are arranged anew, and its energy is taken against the layer alone, as its own search arranged it, which needn't be the lowest way. What is added can squeeze the spectators into the rest of a small cell, which can cost more than on a wide face at this coverage. Only a metal atom that is added, bare or in a complex, may bond to spectators, and not if one of its ligands is their like. Any other bond to one counts as another species, and so as another step. Whether such a layer would form, or last at a process's temperature, isn't tested here. Each reactant and product is at its lowest found, in a cell of its own with the whole layer. But RhH(PF3)4* was sought by landing the free molecule, so a lower form may lie behind a barrier. A path may pass through such a form, and the values still count from the given one.", "the_layer_alone_in_rev-vdW-DF2": {"copies_by_their_bonds": {"C to 3 Rh": 9}}, "search": "The learned potential PET-MAD began 18 scans and 40 guesses with the bonds half made, tried tops in 80 further arrangements of the spectators, and refined the lowest. DFT tried 3 of its lowest paths, and a lower one may exist. Moves between sites, of the spectators too, are taken to be faster than the step.", "known_errors": ["Against 15 barriers of small molecules on Ru, Rh, Ir and NiAl, derived from measurements (three are those of functionals that match molecular beams, one of them RPBE), the mean absolute error was 0.41 eV (46% of the mean size) in rev-vdW-DF2, 0.50 (55%) in r²SCAN+rVV10, 0.35 (39%) in optB88-vdW and 0.16 (18%) in RPBE. On average rev-vdW-DF2 put the 7 from the gas 0.56 eV (77%) too low, the 5 splittings on the surface 0.29 eV (31%) too low and the 3 recombinations 0.28 eV (22%) too high. In rev-vdW-DF2, 29 differences between them of over 0.2 eV (0.87 on average) were 58% off, and 86% had the right sign. So rev-vdW-DF2 missed our pass mark (0.2 eV and 25%, with differences under 50% off and 85% right in sign). RPBE met it. Trends between faces are barely tested. No measured case had a halogen, a precursor or a large ligand, or was on Mo or a silicide.", "In all 26 whole reactions that were checked against tabulated enthalpies (of metal halides, carbonyls and RuO₄), all four methods put the way from the gaseous precursor to the film too far uphill, by a mean 1.6 to 1.9 eV a molecule (47% to 57% of the mean size). Their spread doesn't show this error, and how it's shared among the steps is unknown.", "That check is of clean faces. Among spectators only two values were checked, water's binding among O on Ru and CO's barrier to burning among O on Rh (with 0.44 of a layer, against the measured 0.5), and the mean absolute error was 0.18 eV (20% of the mean size) in rev-vdW-DF2, 0.33 (37%) in r²SCAN+rVV10, 0.18 (21%) in optB88-vdW and 0.27 (30%) in RPBE. These are too few for a pass.", "A lower arrangement may exist. A fragment that is no step's reactant has seldom had such a start.", "Of 161 random states and tops on covered faces, a search twice as long from another seed found one lower by over 0.1 eV for 29 (18%), by 1.12 eV at most, and only a higher one for 25. It found one for 1 of the 2 that had none.", "In 14 random cases with no spin in the narrower cells, VASP's r²SCAN+rVV10 gave the saddles' heights over their two ends within 0.008 eV of this program's on average (1.0% of their mean size), and 0.04 eV at worst."], "outcome": "The top is a saddle that was converged on DFT's forces, with a negative curvature along its mode. DFT relaxations from its two sides gave the structures before and after it. Those could stop at 0.05 eV/Å, so either may be a shelf and no true minimum.", "top_above_the_reactants_eV": {"covered": {"rev-vdW-DF2": 0.23, "r²SCAN+rVV10": 0.19, "optB88-vdW": 0.2, "RPBE": 0.28, "range": "0.09 eV, 40% of their mean size (0.04 eV without RPBE)"}}, "top_above_the_free_molecule_eV": {"covered": {"rev-vdW-DF2": -0.87, "r²SCAN+rVV10": -2.07, "optB88-vdW": -1.16, "RPBE": 2.5, "range": "4.57 eV, 277% of their mean size (1.20 eV without RPBE)", "signs": "differ, but only by RPBE's"}, "clean": {"rev-vdW-DF2": -1.82, "r²SCAN+rVV10": -2.88, "optB88-vdW": -1.85, "RPBE": 0.84}}, "rise_of_the_top_from_the_clean_face_eV": {"rev-vdW-DF2": 0.95, "r²SCAN+rVV10": 0.81, "optB88-vdW": 0.69, "RPBE": 1.66, "range": "0.97 eV, 94% of their mean size (0.26 eV without RPBE)", "signs": "agree"}, "rates": {"about": "By transition-state theory, at kT/h over the highest in free energy of the top and the two sides, with no tunnelling, diffusion or count of equivalent paths. Where two fragments meet, a constant is per site, and is to be multiplied by both coverages. The adsorbate's atoms vibrate harmonically on a rigid slab, with imaginary modes and those under 50 cm⁻¹ raised to that, which understates the entropy of what is loosely bound. They leave out the layer's own vibrations and the entropy of its arrangements. The products apart have no energy here, so no rise to them is counted.", "°C": [200, 300, 400], "forward": {"rev-vdW-DF2_zero_point_change_to_the_top_eV": -0.05, "rev-vdW-DF2_prefactor_over_the_top_at_300_°C_per_s": "4.1e+12", "log10_rate_constant_per_s": {"rev-vdW-DF2": [10.7, 11.0, 11.3], "r²SCAN+rVV10": [11.0, 11.4, 11.6], "optB88-vdW": [10.9, 11.3, 11.5], "RPBE": [10.1, 10.6, 10.9], "range": [0.9, 0.8, 0.7], "range_without_RPBE": [0.3, 0.4, 0.3]}}, "from_the_gas": {"about": "Of an ideal gas that is trapped at every collision, and then either leaves or takes this step, on 15 sites a nm². It assumes a free way to where the path begins, which may be a ready hole in the layer, so the real chance may be orders of magnitude lower.", "collisions_per_site_and_s_at_10_Pa": [3800.0, 3400.0, 3200.0], "log10_chance_per_collision_if_the_way_in_is_free": {"rev-vdW-DF2": [0.0, -0.3, -1.0], "r²SCAN+rVV10": [0.0, 0.0, 0.0], "optB88-vdW": [0.0, 0.0, 0.0], "RPBE": [-34.4, -29.7, -26.3], "range": [34.4, 29.7, 26.3], "range_without_RPBE": [0.0, 0.3, 1.0]}}}, "in_rev-vdW-DF2": {"apart": {"RhH(PF3)4*": "Rh to 3 Rh; P to 1 Rh (×3); F to 1 Rh (×3); H to 3 Rh", "H*": "H to 3 Rh"}, "along_the_path": {"before": {"eV_against_the_top_on_the_structures_mesh": -0.12, "parting_Rh1–H18_Å": 1.82, "bonded": "Rh to 3 Rh; P to 1 Rh (×3); F to 1 Rh; H to 3 Rh"}, "top": {"eV_against_the_top_on_the_structures_mesh": 0.0, "parting_Rh1–H18_Å": 2.37, "bonded": "Rh to 3 Rh; P to 1 Rh (×3); F to 1 Rh (×3); H to 3 Rh"}, "after": {"eV_against_the_top_on_the_structures_mesh": -0.13, "parting_Rh1–H18_Å": 3.36, "bonded": "Rh to 3 Rh; P to 1 Rh (×3); F to 1 Rh (×3); H to 4 Rh"}}, "at_the_top": {"bonds_to_the_slab_Å": {"Rh1–Rh(s)": [2.78, 2.78, 2.79], "P7–Rh(s)": [2.3], "F9–Rh(s)": [2.36], "F10–Rh(s)": [2.39], "P11–Rh(s)": [2.3], "P15–Rh(s)": [2.34], "F17–Rh(s)": [2.3], "H18–Rh(s)": [1.73, 1.74, 1.74]}, "own_bonds_Å": {"Rh1–P3": 2.24, "F2–P3": 1.56, "P3–F4": 1.57, "P3–F5": 1.57, "Rh1–P7": 2.41, "F6–P7": 1.58, "P7–F8": 1.59, "P7–F9": 1.67, "Rh1–P11": 2.4, "F10–P11": 1.68, "P11–F12": 1.58, "P11–F13": 1.59, "Rh1–P15": 2.35, "F14–P15": 1.6, "P15–F16": 1.58, "P15–F17": 1.69}, "bader_charge_e": -0.28, "bader_charges_e": {"Rh1": -0.1, "F2": -0.78, "P3": 2.52, "F4": -0.78, "F5": -0.78, "F6": -0.78, "P7": 2.25, "F8": -0.78, "F9": -0.77, "F10": -0.77, "P11": 2.26, "F12": -0.78, "F13": -0.78, "F14": -0.78, "P15": 2.23, "F16": -0.79, "F17": -0.76}, "work_function_eV": {"the_layer_alone": 6.86, "with_it": 6.5}, "wavenumbers_cm-1": "444i 40 47 51 55 66 74 82 87 91 103 110 112 142 144 144 166 169 172 181 187 191 202 204 221 232 241 254 324 325 330 363 364 383 384 384 487 493 498 511 538 557 570 753 761 769 816 825 828 852 874 874 1353 1375", "to_the_nearest_spectators_Å": ["F13–O(l) 2.79", "F14–O(l) 2.79", "F17–C(l) 2.80"], "structure_Å": "Rh1 0.00 0.00 2.32; F2 -1.32 0.04 5.34; P3 0.04 0.03 4.56; F4 0.74 1.22 5.29; F5 0.73 -1.15 5.30; F6 1.98 2.29 3.11; P7 2.22 0.94 2.32; F8 2.70 -0.05 3.47; F9 3.84 1.30 2.10; F10 -3.12 2.57 2.11; P11 -1.95 1.39 2.33; F12 -2.96 0.48 3.14; F13 -1.34 2.33 3.47; F14 -1.45 -2.19 3.61; P15 -0.44 -2.30 2.37; F16 0.81 -2.95 3.09; F17 -1.14 -3.81 2.10; H18 0.00 -0.02 -0.04; Rh(s) 1.51 0.82 0.14; Rh(s) -0.05 -1.74 0.14; Rh(s) -1.49 0.87 0.14; Rh(s) 4.06 0.76 -0.19; Rh(s) -2.76 3.10 -0.19; Rh(s) -1.35 -3.95 -0.19; O(l) 0.06 4.58 2.59; O(l) -4.04 -2.32 2.59; C(l) 0.21 -6.24 1.84"}}, "notes": ["RhH(PF3)4* is bound differently on the clean face (Rh to 3 Rh; P to 1 Rh (×3); H to 3 Rh), so the two faces' values are of unlike states.", "Where a top lies below the reactants or the products, the barrier is only the rise to the higher of those.", "In RPBE the reactant lies above the free molecule at this structure, so barriers and rates from that state mean little there."], "doubts": ["The barrier to getting through the layer from the gas has no estimate here, and may be what limits this step."], "run_times": ["a search for a fragment's layers with the learned potential PET-MAD (162 atoms): 3,281 s on 16 vCPUs (AMD EPYC).", "anneals by molecular dynamics, and relaxations with a learned potential, and not DFT (118 atoms): 119 s on one shared H100.", "relaxations with a learned potential, and not DFT (118 atoms): 2 s on one shared H100.", "rev-vdW-DF2 relaxation of a slab in our DFT code, 4 runs (118 atoms): 148 to 1,410 s each on 16 vCPUs (AMD EPYC, Intel Xeon).", "rev-vdW-DF2 single point on a slab in our DFT code, with a search for lower electronic states, 3 runs (118 to 136 atoms): 72 to 1,030 s each on 16 vCPUs (AMD EPYC).", "a search for a fragment's poses with the learned potential PET-MAD (118 atoms): 1,886 s on 16 vCPUs (AMD EPYC).", "a search for a step's saddles with the learned potential PET-MAD, 2 runs (118 to 136 atoms): 1,923 to 1,929 s each on 16 vCPUs (AMD EPYC).", "a search for a fragment's poses among spectators with the learned potential PET-MAD (136 atoms): 939 s on 16 vCPUs (Intel Xeon).", "rev-vdW-DF2 search for a saddle and its ends in our DFT code, with the learned potential PET-MAD choosing the steps (136 atoms): 2,989 s on 16 vCPUs (AMD EPYC).", "r²SCAN+rVV10 single point on a slab in our DFT code, with a search for lower electronic states, 2 runs (118 to 136 atoms): 450 to 504 s each on 16 vCPUs (AMD EPYC).", "optB88-vdW single point on a slab in our DFT code, with a search for lower electronic states, 2 runs (118 to 136 atoms): 162 to 201 s each on 16 vCPUs (AMD EPYC).", "RPBE single point on a slab in our DFT code, with a search for lower electronic states, 2 runs (118 to 136 atoms): 99 to 225 s each on 16 vCPUs (AMD EPYC, Intel Xeon).", "rev-vdW-DF2 force constants of an adsorbate by finite differences in our DFT code, 3 runs (136 atoms): 1,407 to 4,738 s each on 16 vCPUs (AMD EPYC, Intel Xeon)."]}